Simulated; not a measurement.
{"material": "amorphous La₀.₇Al₀.₃O₁.₅ on monolayer WS₂", "family": "amorphous insulators on monolayer channels", "design": {"channel": "WS2", "host": "La", "guest": "Al", "share": 0.3, "nitrogen": 0}, "what": "one cell of amorphous La₀.₇Al₀.₃O₁.₅", "formula": "Al12La28O60", "method": "Quenched from the melt with the learned potential PET-MAD, which also gave the vibrations, and relaxed with its cell in r²SCAN (our DFT code). The gap with vibrations is from one snapshot, so its difference from the gap at rest is noisy. A gap is at Γ. It passes over one filled level for every 20 anions, and up to as many empty ones that are spread over fewer than ten atoms. The optical permittivity is from r²SCAN in VASP.", "check_against_measurements": {"summary": "This method failed its check, against 20 barriers for holes by photoemission on MoS₂ and WS₂ of one or more layers. A change of insulator was 1.31 eV off (root mean square), where 0.5 was allowed and predicting no change gives 1.28. The values were 1.0 eV off, and the worst, one each of TiO₂ and ZnO, 2.5 eV. Three changes of channel on silica were 0.95 eV off, against 0.57. Six conduction edges by internal photoemission were from 0.4 eV too low to 1.4 eV too high. These figures are from before hydrogen was tethered to the anions in the melt. The channel's gap, which the barrier for electrons subtracts, is unchecked, as are the density, the permittivity and the bonds.", "properties": {}}, "caveats": ["By our own rule, a cell is partly crystallised if its cations' strongest Bragg peak is over half a perfect crystal's. Glassy ones have 0.15 to 0.4 of it, and some lie between.", "The hybrid's gaps of these glasses can miss those of real films by about 2 eV either way. Silica's is 9.9 eV against a measured 8.9 (Afanas'ev and Stesmans, 2000)."], "quench_ps": 14.1, "partly_crystallised": false, "density_g_cm3": 5.306, "optical_permittivity_zz": 3.713, "gap_ev": {"r2scan": 4.095, "hse06": 5.117, "dielectric_dependent_pbe0": 6.029, "dielectric_dependent_pbe0_with_vibrations": 5.659}, "cations": {"Al": {"anions_around": 4.0, "median_bond_angstrom": 1.767}, "La": {"anions_around": 6.607, "median_bond_angstrom": 2.485}}, "largest_force_left_ev_angstrom": 0.043, "structure_from_learned_potential": {"lattice_angstrom": [[11.704, 0.0, 0.0], [0.0, 11.704, 0.0], [0.0, 0.0, 11.704]], "sites_fractional": [["Al", 0.2385, 0.7822, 0.6272], ["O", 0.0108, 0.3717, 0.165], ["O", 0.1326, 0.9361, 0.3426], ["La", 0.8189, 0.216, 0.4564], ["Al", 0.1253, 0.2479, 0.4664], ["La", 0.7053, 0.0602, 0.1349], ["La", 0.5943, 0.8716, 0.7632], ["La", 0.316, 0.0053, 0.3989], ["O", 0.9645, 0.6367, 0.4669], ["O", 0.658, 0.2166, 0.9987], ["O", 0.1161, 0.3637, 0.7584], ["La", 0.5993, 0.5133, 0.34], ["O", 0.7552, 0.9055, 0.2625], ["La", 0.8114, 0.6985, 0.1839], ["O", 0.2337, 0.4896, 0.08], ["La", 0.7824, 0.7116, 0.5144], ["La", 0.121, 0.7715, 0.8459], ["O", 0.1644, 0.2745, 0.9695], ["Al", 0.1412, 0.2203, 0.7109], ["La", 0.958, 0.9871, 0.6526], ["O", 0.6762, 0.6925, 0.336], ["O", 0.3779, 0.6286, 0.1776], ["La", 0.9928, 0.4702, 0.3517], ["O", 0.8551, 0.1927, 0.1994], ["La", 0.0202, 0.1237, 0.96], ["Al", 0.4038, 0.0074, 0.1299], ["O", 0.6695, 0.1365, 0.3357], ["O", 0.4964, 0.0457, 0.7621], ["La", 0.6541, 0.9838, 0.4593], ["Al", 0.5677, 0.5846, 0.9642], ["Al", 0.9969, 0.232, 0.2162], ["O", 0.68, 0.5393, 0.5224], ["La", 0.9429, 0.9785, 0.28], ["O", 0.0648, 0.181, 0.5854], ["Al", 0.5558, 0.3242, 0.0371], ["Al", 0.8481, 0.932, 0.9099], ["O", 0.0979, 0.8433, 0.6141], ["La", 0.2647, 0.2484, 0.1317], ["O", 0.5938, 0.3521, 0.184], ["O", 0.617, 0.649, 0.8338], ["La", 0.5199, 0.7823, 0.2089], ["O", 0.3117, 0.8144, 0.5012], ["O", 0.538, 0.7503, 0.6095], ["O", 0.3902, 0.1144, 0.233], ["O", 0.6201, 0.4426, 0.9681], ["La", 0.1628, 0.88, 0.127], ["La", 0.496, 0.2427, 0.3339], ["O", 0.0853, 0.1243, 0.1625], ["O", 0.5388, 0.9557, 0.1027], ["O", 0.9334, 0.8357, 0.8293], ["O", 0.8795, 0.0249, 0.463], ["O", 0.8803, 0.3944, 0.5362], ["La", 0.0439, 0.4455, 0.9715], ["O", 0.397, 0.4233, 0.6848], ["O", 0.3101, 0.0551, 0.0278], ["La", 0.1163, 0.7471, 0.4063], ["Al", 0.2811, 0.5206, 0.2257], ["O", 0.4148, 0.2965, 0.0013], ["O", 0.1779, 0.5704, 0.3223], ["O", 0.6802, 0.3916, 0.707], ["O", 0.8059, 0.5022, 0.2693], ["O", 0.8732, 0.5635, 0.0319], ["O", 0.0137, 0.2484, 0.3638], ["O", 0.8835, 0.9803, 0.0493], ["O", 0.2947, 0.8384, 0.7535], ["O", 0.5079, 0.3676, 0.4804], ["La", 0.31, 0.3809, 0.8534], ["O", 0.8364, 0.5833, 0.6775], ["Al", 0.4531, 0.7576, 0.4861], ["Al", 0.3164, 0.6145, 0.0386], ["O", 0.7515, 0.8748, 0.6236], ["La", 0.0397, 0.5174, 0.6482], ["O", 0.6256, 0.6577, 0.0842], ["La", 0.5398, 0.5528, 0.6751], ["O", 0.9916, 0.7818, 0.2372], ["O", 0.2946, 0.2085, 0.7297], ["O", 0.1231, 0.9383, 0.9512], ["La", 0.3007, 0.0292, 0.833], ["O", 0.2595, 0.2008, 0.4265], ["O", 0.3453, 0.3994, 0.2833], ["La", 0.3183, 0.4603, 0.4901], ["O", 0.0264, 0.5928, 0.8356], ["O", 0.7222, 0.8547, 0.9101], ["O", 0.1289, 0.3982, 0.4966], ["O", 0.8956, 0.3066, 0.9323], ["La", 0.7493, 0.2344, 0.8186], ["O", 0.8563, 0.0604, 0.8271], ["O", 0.2084, 0.6329, 0.615], ["Al", 0.7722, 0.461, 0.6127], ["O", 0.4453, 0.614, 0.4409], ["O", 0.2186, 0.7228, 0.0137], ["La", 0.8213, 0.6629, 0.8627], ["O", 0.4831, 0.0967, 0.4876], ["O", 0.3415, 0.8922, 0.2074], ["O", 0.7051, 0.1611, 0.6078], ["La", 0.4991, 0.2125, 0.64], ["O", 0.4167, 0.5748, 0.9368], ["O", 0.1015, 0.0941, 0.7832], ["La", 0.7906, 0.3845, 0.1044], ["O", 0.5033, 0.8655, 0.3936]]}, "structure_after_r2scan": {"lattice_angstrom": [[11.674, 0.223, -0.316], [0.223, 11.717, -0.432], [-0.316, -0.432, 11.863]], "sites_fractional": [["Al", 0.2464, 0.7865, 0.6342], ["O", 0.0278, 0.364, 0.1693], ["O", 0.1423, 0.9303, 0.3274], ["La", 0.8585, 0.206, 0.4823], ["Al", 0.1331, 0.2486, 0.476], ["La", 0.715, 0.061, 0.1241], ["La", 0.5836, 0.8852, 0.7505], ["La", 0.3283, 0.9984, 0.394], ["O", 0.9665, 0.6374, 0.4745], ["O", 0.6541, 0.2034, 0.9978], ["O", 0.1006, 0.3763, 0.7643], ["La", 0.588, 0.5231, 0.3219], ["O", 0.7398, 0.8983, 0.2523], ["La", 0.8078, 0.6903, 0.1854], ["O", 0.2279, 0.5033, 0.0795], ["La", 0.7774, 0.705, 0.5151], ["La", 0.1225, 0.7731, 0.841], ["O", 0.1578, 0.2732, 0.9623], ["Al", 0.1161, 0.229, 0.7189], ["La", 0.9306, 0.9808, 0.6676], ["O", 0.672, 0.6949, 0.3366], ["O", 0.3764, 0.6371, 0.1871], ["La", 0.9935, 0.4705, 0.3517], ["O", 0.87, 0.1932, 0.166], ["La", 0.0058, 0.1308, 0.9624], ["Al", 0.4104, 0.0248, 0.1353], ["O", 0.7062, 0.1411, 0.3411], ["O", 0.4796, 0.0555, 0.7426], ["La", 0.6714, 0.9778, 0.4409], ["Al", 0.5625, 0.5688, 0.9628], ["Al", 0.0085, 0.2264, 0.2137], ["O", 0.6785, 0.5291, 0.5068], ["La", 0.9411, 0.9663, 0.2783], ["O", 0.0544, 0.199, 0.5817], ["Al", 0.5521, 0.3134, 0.0363], ["Al", 0.8441, 0.9209, 0.9161], ["O", 0.1003, 0.8413, 0.6241], ["La", 0.2624, 0.2623, 0.128], ["O", 0.5952, 0.3491, 0.1819], ["O", 0.615, 0.6178, 0.8379], ["La", 0.5283, 0.7951, 0.205], ["O", 0.3121, 0.8207, 0.5108], ["O", 0.5349, 0.7389, 0.615], ["O", 0.3909, 0.136, 0.2392], ["O", 0.6113, 0.4233, 0.9652], ["La", 0.1732, 0.9131, 0.1156], ["La", 0.5244, 0.244, 0.3398], ["O", 0.1024, 0.1217, 0.1548], ["O", 0.5443, 0.9692, 0.1094], ["O", 0.9259, 0.8282, 0.8251], ["O", 0.8913, 0.9911, 0.4617], ["O", 0.893, 0.4019, 0.5247], ["La", 0.0375, 0.4482, 0.9667], ["O", 0.4005, 0.4099, 0.701], ["O", 0.3106, 0.0559, 0.0304], ["La", 0.1089, 0.757, 0.4159], ["Al", 0.2795, 0.5334, 0.2274], ["O", 0.4083, 0.2929, 0.0004], ["O", 0.1776, 0.5762, 0.3283], ["O", 0.6996, 0.3889, 0.6878], ["O", 0.8093, 0.503, 0.2622], ["O", 0.8674, 0.5591, 0.0269], ["O", 0.0282, 0.2343, 0.3607], ["O", 0.8928, 0.9542, 0.0585], ["O", 0.3029, 0.8468, 0.763], ["O", 0.4898, 0.3668, 0.4895], ["La", 0.306, 0.3886, 0.8599], ["O", 0.8349, 0.5869, 0.6719], ["Al", 0.4521, 0.7562, 0.4884], ["Al", 0.3131, 0.6227, 0.0465], ["O", 0.7365, 0.8812, 0.616], ["La", 0.044, 0.5269, 0.648], ["O", 0.6153, 0.6454, 0.0886], ["La", 0.5427, 0.5339, 0.6665], ["O", 0.9717, 0.7729, 0.2633], ["O", 0.2691, 0.2104, 0.7359], ["O", 0.1222, 0.9503, 0.9338], ["La", 0.2851, 0.039, 0.8366], ["O", 0.2724, 0.1898, 0.4731], ["O", 0.3452, 0.4083, 0.2784], ["La", 0.3146, 0.4753, 0.4808], ["O", 0.0271, 0.5975, 0.8413], ["O", 0.7148, 0.8501, 0.9052], ["O", 0.1358, 0.4001, 0.496], ["O", 0.8878, 0.3071, 0.9273], ["La", 0.7371, 0.2339, 0.8109], ["O", 0.8377, 0.053, 0.8538], ["O", 0.2224, 0.6353, 0.6204], ["Al", 0.7791, 0.4615, 0.5986], ["O", 0.4409, 0.6146, 0.4323], ["O", 0.2223, 0.7377, 0.0145], ["La", 0.8156, 0.6585, 0.861], ["O", 0.5062, 0.0977, 0.4693], ["O", 0.3541, 0.9121, 0.2053], ["O", 0.7941, 0.1421, 0.6379], ["La", 0.4298, 0.211, 0.621], ["O", 0.409, 0.5692, 0.9462], ["O", 0.0711, 0.1075, 0.7794], ["La", 0.7907, 0.3786, 0.0982], ["O", 0.5001, 0.859, 0.4012]]}, "run_times": ["r²SCAN and HSE06 on the channel in our DFT code, 2 runs (3 to 12 atoms): 22 to 28 s each on 16 vCPUs (AMD EPYC, Intel Xeon).", "melt, quench and vibrations of the glass with PET-MAD, 6 runs (100 atoms): 1,392 to 1,941 s each on 4 vCPUs (AMD EPYC).", "r²SCAN relaxation of the glass in our DFT code, 6 runs (100 atoms): 110 to 1,092 s each on 16 vCPUs (AMD EPYC, Intel Xeon).", "levels of the glass in our DFT code, once with HSE06 and twice with dielectric-dependent PBE0, 6 runs (100 atoms): 223 to 820 s each on 16 vCPUs (AMD EPYC, Intel Xeon).", "melt and quench of the film with PET-MAD, 16 runs (122 atoms): 1,803 to 2,709 s each on 4 vCPUs (AMD EPYC).", "relaxation of the sheet on the film with PET-MAD and D3, 16 runs (158 atoms): 371 to 807 s each on 4 vCPUs (AMD EPYC).", "r²SCAN+rVV10 relaxation of the stack in our DFT code, 16 runs (158 atoms): 86 to 162 s each on 16 vCPUs (AMD EPYC)."]}